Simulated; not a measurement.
{"material": "amorphous Zr₀.₇Nb₀.₃O₂.₁₅ on SiGe₃", "family": "amorphous insulators on silicon, germanium and other cubic channels", "design": {"channel": "SiGe3", "host": "Zr", "guest": "Nb", "share": 0.3, "nitrogen": 0}, "what": "one periodic stack of amorphous Zr₀.₇Nb₀.₃O₂.₁₅ and SiGe₃(001), with two interfaces", "formula": "Nb12Zr28Ge64O102Si24", "method": "A stack is periodic, with two abrupt interfaces on SiGe₃(001), and has no native oxide, interlayer, hydrogen or fixed charge. The insulator has just enough extra anions to take the electrons of the faces' cut bonds. The channel is an unstrained, ordered cell of eight atoms, and not a random alloy. The insulator was melted and quenched between the faces by the learned potential PET-MAD, with every mass set to 25 u, under restraints that keep the channel whole, its back bonds free of anions, the anions apart and the film unpolarised. Then r²SCAN relaxed it for up to about eight steps at one k-point, with the channel's inner planes held, and lined up the two sides by the potentials at their atoms. The insulator's edges are medians over 6 cells of the glass alone, which PET-MAD quenched and r²SCAN relaxed. They are from PBE0 with 1/ε∞ of exact exchange, in one snapshot of PET-MAD's zero-point and 300 K vibrations. The channel's edges are HSE06's at r²SCAN's lattice, with the valence edge raised as spin–orbit coupling raises r²SCAN's. The code is our DFT code, but for the channel's lattice and spin–orbit shift and the glass's ε∞, which are VASP's.", "check_against_measurements": {"summary": "This method failed its check, against internal photoemission from one group on 12 channels and photoemission from seven groups on silicon. Between channels, a change in the insulator's conduction edge over the channel's valence edge was 0.68 eV off (root mean square), where 0.5 was allowed and predicting no change gives 0.70. A change of insulator was 0.69 eV off for electrons, against 0.64, and 0.87 for holes, against 0.92. Without silica, both were about twice as far off as predicting no change. Against internal photoemission, the conduction edges of insulators other than silica lay 0.5 eV too low on silicon, on average, and 0.5 eV too high on germanium. Barriers for holes were 0.7 eV too high on average, and Al₂O₃'s and HfO₂'s on silicon 0.9 to 2.3 eV too high. Nine of the alloy channels weren't compared, SiGe among them. The channel's gap, which the barrier for electrons subtracts, is unchecked, as are the density, the permittivity and the bonds.", "properties": {}}, "caveats": ["The potential feels no long-range field, and it sets where the ions near the interface end up, and so the interface's dipole. Melting eight pairs again in r²SCAN moved their mean barriers by up to 0.7 eV, and the standard errors leave that out.", "A stack has a gap if r²SCAN gives it over 0.3 eV at its one k-point. The others are averaged in, and the mean is unsound if they are the majority.", "By our own rule, a cell is partly crystallised if its cations' strongest Bragg peak is over half a perfect crystal's. Glassy ones have 0.15 to 0.4 of it, and some lie between.", "The hybrid's gaps of these glasses can miss those of real films by about 2 eV either way. Silica's is 9.9 eV against a measured 8.9 (Afanas'ev and Stesmans, 2000)."], "this_stack": {"electron_barrier_ev": 1.324, "hole_barrier_ev": 2.912, "r2scan_gap_at_one_k_point_ev": 0.893}, "mean_of_all_stacks": {"electron_barrier_ev": 1.269, "hole_barrier_ev": 2.968, "percent_with_a_gap": 100.0}, "partly_crystallised": false, "strongest_bragg_peak_of_the_cations": 0.196, "mean_atom_of_the_channel_faces": {"bonds_to_insulator_anions": 2.062, "bonds_to_insulator_cations": 0.0, "bonds_along_the_face": 0.0, "share_with_under_four_bonds": 0.062}, "largest_force_left_ev_angstrom": 0.171, "quench_ps": 13.8, "structure_from_learned_potential": {"lattice_angstrom": [[11.229, 0.0, 0.0], [0.0, 11.229, 0.0], [0.0, 0.0, 32.01]], "sites_fractional": [["Ge", 0.0113, 0.0172, 0.4359], ["Ge", 0.2306, 0.2271, 0.4378], ["Ge", 0.9811, 0.4813, 0.4394], ["Ge", 0.2687, 0.7678, 0.4388], ["Ge", 0.4801, 0.9871, 0.4351], ["Ge", 0.7504, 0.2855, 0.4387], ["Ge", 0.5247, 0.5272, 0.4335], ["Ge", 0.7337, 0.7352, 0.4371], ["Ge", 0.3652, 0.1198, 0.3912], ["Ge", 0.3708, 0.6262, 0.3935], ["Ge", 0.8598, 0.1271, 0.3962], ["Ge", 0.8721, 0.6209, 0.3946], ["Si", 0.1281, 0.379, 0.3967], ["Si", 0.1272, 0.8758, 0.3951], ["Si", 0.6265, 0.3875, 0.3895], ["Si", 0.6267, 0.8788, 0.3943], ["Si", 0.2449, 0.9949, 0.3495], ["Si", 0.2488, 0.4976, 0.3521], ["Si", 0.7477, 0.9984, 0.3514], ["Si", 0.7533, 0.5023, 0.3487], ["Ge", 0.9994, 0.252, 0.3534], ["Ge", 0.0005, 0.7504, 0.3528], ["Ge", 0.499, 0.2511, 0.3517], ["Ge", 0.5013, 0.7529, 0.3513], ["Ge", 0.1264, 0.1236, 0.3069], ["Ge", 0.3736, 0.3764, 0.3069], ["Ge", 0.1264, 0.6236, 0.3069], ["Ge", 0.3736, 0.8764, 0.3069], ["Ge", 0.6264, 0.1236, 0.3069], ["Ge", 0.8736, 0.3764, 0.3069], ["Ge", 0.6264, 0.6236, 0.3069], ["Ge", 0.8736, 0.8764, 0.3069], ["Ge", 0.0014, 0.9986, 0.2621], ["Ge", 0.2486, 0.2514, 0.2621], ["Ge", 0.0014, 0.4986, 0.2621], ["Ge", 0.2486, 0.7514, 0.2621], ["Ge", 0.5014, 0.9986, 0.2621], ["Ge", 0.7486, 0.2514, 0.2621], ["Ge", 0.5014, 0.4986, 0.2621], ["Ge", 0.7486, 0.7514, 0.2621], ["Ge", 0.3736, 0.1236, 0.2183], ["Ge", 0.3736, 0.6236, 0.2183], ["Ge", 0.8736, 0.1236, 0.2183], ["Ge", 0.8736, 0.6236, 0.2183], ["Si", 0.1264, 0.3764, 0.2183], ["Si", 0.1264, 0.8764, 0.2183], ["Si", 0.6264, 0.3764, 0.2183], ["Si", 0.6264, 0.8764, 0.2183], ["Si", 0.2486, 0.9986, 0.1754], ["Si", 0.2486, 0.4986, 0.1754], ["Si", 0.7486, 0.9986, 0.1754], ["Si", 0.7486, 0.4986, 0.1754], ["Ge", 0.0014, 0.2514, 0.1754], ["Ge", 0.0014, 0.7514, 0.1754], ["Ge", 0.5014, 0.2514, 0.1754], ["Ge", 0.5014, 0.7514, 0.1754], ["Ge", 0.1264, 0.1236, 0.1315], ["Ge", 0.3736, 0.3764, 0.1315], ["Ge", 0.1264, 0.6236, 0.1315], ["Ge", 0.3736, 0.8764, 0.1315], ["Ge", 0.6264, 0.1236, 0.1315], ["Ge", 0.8736, 0.3764, 0.1315], ["Ge", 0.6264, 0.6236, 0.1315], ["Ge", 0.8736, 0.8764, 0.1315], ["Ge", 0.0023, 0.9988, 0.0833], ["Ge", 0.2513, 0.2513, 0.0858], ["Ge", 0.9977, 0.5012, 0.0892], ["Ge", 0.2523, 0.752, 0.0866], ["Ge", 0.5046, 0.9993, 0.0872], ["Ge", 0.7499, 0.2531, 0.0838], ["Ge", 0.5032, 0.4966, 0.0834], ["Ge", 0.749, 0.7564, 0.086], ["Ge", 0.3866, 0.1304, 0.0432], ["Ge", 0.3798, 0.6326, 0.0414], ["Ge", 0.8685, 0.1212, 0.0371], ["Ge", 0.8782, 0.625, 0.0447], ["Si", 0.1283, 0.3904, 0.0468], ["Si", 0.1396, 0.8791, 0.041], ["Si", 0.6338, 0.3791, 0.0367], ["Si", 0.6426, 0.8972, 0.0431], ["Si", 0.2916, 0.9831, 0.0024], ["Si", 0.2361, 0.5206, 0.0028], ["Si", 0.7418, 0.0206, 0.9849], ["Si", 0.7379, 0.5351, 0.9988], ["Ge", 0.012, 0.2592, 0.0051], ["Ge", 0.0321, 0.7243, 0.0023], ["Ge", 0.5249, 0.2307, 0.9915], ["Ge", 0.5219, 0.765, 0.0015], ["O", 0.0074, 0.0912, 0.6506], ["Zr", 0.7959, 0.842, 0.6409], ["O", 0.8275, 0.1651, 0.7582], ["O", 0.0366, 0.5424, 0.8772], ["Zr", 0.1243, 0.5343, 0.8139], ["Zr", 0.5134, 0.9945, 0.5451], ["O", 0.3782, 0.8038, 0.6463], ["O", 0.0436, 0.0977, 0.7943], ["O", 0.2359, 0.9917, 0.6268], ["Zr", 0.4189, 0.1549, 0.7396], ["O", 0.9498, 0.7322, 0.7422], ["O", 0.8896, 0.8757, 0.5836], ["O", 0.4967, 0.5134, 0.7412], ["O", 0.4825, 0.2785, 0.9417], ["O", 0.5241, 0.5464, 0.9187], ["O", 0.2029, 0.5512, 0.5546], ["Zr", 0.6675, 0.6415, 0.9198], ["Zr", 0.0547, 0.4512, 0.5436], ["O", 0.2537, 0.1325, 0.698], ["O", 0.1412, 0.3866, 0.6076], ["O", 0.1423, 0.8087, 0.576], ["O", 0.4221, 0.9917, 0.6994], ["O", 0.3732, 0.3279, 0.7475], ["Zr", 0.168, 0.1464, 0.9197], ["Zr", 0.5889, 0.6619, 0.7566], ["O", 0.8092, 0.7874, 0.4811], ["Nb", 0.9084, 0.5354, 0.7488], ["O", 0.8629, 0.273, 0.8291], ["O", 0.7624, 0.0168, 0.653], ["O", 0.5372, 0.7828, 0.9434], ["O", 0.3055, 0.4309, 0.9732], ["O", 0.4902, 0.1995, 0.6771], ["O", 0.6267, 0.631, 0.4557], ["Zr", 0.4653, 0.3007, 0.5098], ["Zr", 0.8291, 0.9064, 0.5265], ["O", 0.7467, 0.808, 0.8931], ["O", 0.0177, 0.8153, 0.8801], ["O", 0.5202, 0.5956, 0.8147], ["O", 0.0464, 0.179, 0.7245], ["O", 0.1976, 0.3932, 0.6898], ["O", 0.5059, 0.0489, 0.6115], ["Zr", 0.0089, 0.1633, 0.5215], ["Zr", 0.4956, 0.6826, 0.6364], ["O", 0.9427, 0.512, 0.5921], ["Zr", 0.4743, 0.403, 0.7962], ["O", 0.749, 0.5863, 0.7488], ["O", 0.2677, 0.6617, 0.7125], ["O", 0.6408, 0.6428, 0.9906], ["O", 0.9215, 0.3724, 0.7445], ["Nb", 0.4051, 0.8689, 0.9161], ["O", 0.3251, 0.2394, 0.4807], ["O", 0.9765, 0.3227, 0.6604], ["Nb", 0.6797, 0.186, 0.7863], ["Zr", 0.051, 0.9426, 0.8371], ["O", 0.9605, 0.9902, 0.4875], ["O", 0.2906, 0.0576, 0.7713], ["O", 0.444, 0.3801, 0.8577], ["Zr", 0.1468, 0.245, 0.662], ["O", 0.5992, 0.1111, 0.7441], ["O", 0.4358, 0.0196, 0.8949], ["O", 0.6579, 0.7458, 0.6217], ["O", 0.8916, 0.8858, 0.8048], ["Zr", 0.7475, 0.895, 0.8395], ["O", 0.407, 0.3743, 0.5609], ["O", 0.1281, 0.8941, 0.7833], ["O", 0.6164, 0.0989, 0.9833], ["O", 0.8673, 0.3185, 0.9069], ["O", 0.7448, 0.5618, 0.8705], ["Zr", 0.0913, 0.7049, 0.6965], ["Zr", 0.132, 0.6801, 0.9057], ["O", 0.1178, 0.2997, 0.5222], ["O", 0.7871, 0.527, 0.9513], ["O", 0.4007, 0.631, 0.5837], ["O", 0.8923, 0.3107, 0.5402], ["Zr", 0.2769, 0.7333, 0.5489], ["O", 0.811, 0.8881, 0.977], ["O", 0.137, 0.6036, 0.6467], ["Nb", 0.8979, 0.1342, 0.6928], ["O", 0.0639, 0.2554, 0.9549], ["O", 0.7443, 0.804, 0.7009], ["O", 0.1508, 0.0533, 0.8685], ["O", 0.6768, 0.2932, 0.4891], ["O", 0.6951, 0.0641, 0.8304], ["O", 0.4795, 0.199, 0.8071], ["O", 0.4747, 0.4475, 0.4763], ["Zr", 0.7935, 0.1741, 0.8859], ["O", 0.2933, 0.2538, 0.8972], ["O", 0.7918, 0.0634, 0.9375], ["O", 0.6328, 0.2297, 0.8804], ["Zr", 0.3335, 0.4909, 0.7115], ["Zr", 0.3643, 0.8235, 0.7083], ["Nb", 0.8361, 0.8463, 0.7468], ["Zr", 0.3856, 0.4396, 0.9159], ["O", 0.1798, 0.8839, 0.7074], ["O", 0.9124, 0.9784, 0.7224], ["O", 0.2324, 0.7198, 0.4884], ["O", 0.0967, 0.3499, 0.8086], ["O", 0.2492, 0.8195, 0.9171], ["O", 0.0578, 0.066, 0.5661], ["O", 0.3893, 0.8745, 0.546], ["O", 0.2563, 0.0596, 0.9621], ["O", 0.5175, 0.7172, 0.7018], ["Zr", 0.4607, 0.1979, 0.8737], ["O", 0.8888, 0.0048, 0.871], ["O", 0.6475, 0.349, 0.7859], ["O", 0.9451, 0.5683, 0.6878], ["O", 0.2993, 0.2226, 0.6259], ["O", 0.5157, 0.0512, 0.4829], ["O", 0.9294, 0.5272, 0.8082], ["Zr", 0.0678, 0.9321, 0.61], ["O", 0.1083, 0.1346, 0.4582], ["O", 0.7665, 0.229, 0.6834], ["O", 0.6863, 0.816, 0.7841], ["O", 0.0268, 0.0056, 0.9422], ["Nb", 0.3633, 0.0783, 0.646], ["Nb", 0.7394, 0.2364, 0.5458], ["Zr", 0.8782, 0.457, 0.8684], ["O", 0.7069, 0.2589, 0.6021], ["O", 0.3828, 0.871, 0.4495], ["Nb", 0.9122, 0.908, 0.926], ["O", 0.566, 0.1817, 0.5445], ["O", 0.2714, 0.5644, 0.8974], ["O", 0.1989, 0.6966, 0.8367], ["O", 0.0136, 0.5305, 0.4895], ["Nb", 0.3703, 0.6822, 0.8215], ["O", 0.9825, 0.8166, 0.6554], ["O", 0.8149, 0.095, 0.5346], ["Nb", 0.017, 0.4786, 0.6415], ["Zr", 0.3105, 0.4682, 0.5986], ["O", 0.3067, 0.5241, 0.7979], ["O", 0.8899, 0.3529, 0.4497], ["Nb", 0.9791, 0.2529, 0.7855], ["O", 0.1443, 0.6154, 0.9783], ["Nb", 0.1495, 0.0225, 0.7464], ["O", 0.0891, 0.571, 0.7535], ["O", 0.4088, 0.5134, 0.6539], ["O", 0.9907, 0.7523, 0.9497], ["Zr", 0.6396, 0.1545, 0.6479], ["O", 0.3883, 0.888, 0.9832], ["O", 0.6609, 0.9084, 0.542], ["O", 0.4083, 0.7693, 0.7743], ["O", 0.4362, 0.7807, 0.8653]]}, "structure_after_r2scan": {"lattice_angstrom": [[11.229, 0.0, 0.0], [0.0, 11.229, 0.0], [0.0, 0.0, 32.01]], "sites_fractional": [["Ge", 0.002, 0.0125, 0.4357], ["Ge", 0.2247, 0.2179, 0.4394], ["Ge", 0.9792, 0.4731, 0.4381], ["Ge", 0.2742, 0.7721, 0.4382], ["Ge", 0.5061, 0.9675, 0.44], ["Ge", 0.7546, 0.2812, 0.4358], ["Ge", 0.5163, 0.5166, 0.4366], ["Ge", 0.7263, 0.7218, 0.4362], ["Ge", 0.3776, 0.1132, 0.3983], ["Ge", 0.37, 0.6226, 0.3948], ["Ge", 0.8584, 0.122, 0.3944], ["Ge", 0.8711, 0.6145, 0.3948], ["Si", 0.1291, 0.373, 0.3972], ["Si", 0.1274, 0.8757, 0.3963], ["Si", 0.6239, 0.3857, 0.3908], ["Si", 0.6297, 0.8656, 0.3917], ["Si", 0.2502, 0.997, 0.3517], ["Si", 0.2476, 0.4962, 0.352], ["Si", 0.7453, 0.9946, 0.35], ["Si", 0.7496, 0.5005, 0.3485], ["Ge", 0.9986, 0.2503, 0.3528], ["Ge", 0.0003, 0.7491, 0.353], ["Ge", 0.4978, 0.2483, 0.3526], ["Ge", 0.4975, 0.7468, 0.3502], ["Ge", 0.1264, 0.1236, 0.3069], ["Ge", 0.3736, 0.3764, 0.3069], ["Ge", 0.1264, 0.6236, 0.3069], ["Ge", 0.3736, 0.8764, 0.3069], ["Ge", 0.6264, 0.1236, 0.3069], ["Ge", 0.8736, 0.3764, 0.3069], ["Ge", 0.6264, 0.6236, 0.3069], ["Ge", 0.8736, 0.8764, 0.3069], ["Ge", 0.0014, 0.9986, 0.2621], ["Ge", 0.2486, 0.2514, 0.2621], ["Ge", 0.0014, 0.4986, 0.2621], ["Ge", 0.2486, 0.7514, 0.2621], ["Ge", 0.5014, 0.9986, 0.2621], ["Ge", 0.7486, 0.2514, 0.2621], ["Ge", 0.5014, 0.4986, 0.2621], ["Ge", 0.7486, 0.7514, 0.2621], ["Ge", 0.3736, 0.1236, 0.2183], ["Ge", 0.3736, 0.6236, 0.2183], ["Ge", 0.8736, 0.1236, 0.2183], ["Ge", 0.8736, 0.6236, 0.2183], ["Si", 0.1264, 0.3764, 0.2183], ["Si", 0.1264, 0.8764, 0.2183], ["Si", 0.6264, 0.3764, 0.2183], ["Si", 0.6264, 0.8764, 0.2183], ["Si", 0.2486, 0.9986, 0.1754], ["Si", 0.2486, 0.4986, 0.1754], ["Si", 0.7486, 0.9986, 0.1754], ["Si", 0.7486, 0.4986, 0.1754], ["Ge", 0.0014, 0.2514, 0.1754], ["Ge", 0.0014, 0.7514, 0.1754], ["Ge", 0.5014, 0.2514, 0.1754], ["Ge", 0.5014, 0.7514, 0.1754], ["Ge", 0.1264, 0.1236, 0.1315], ["Ge", 0.3736, 0.3764, 0.1315], ["Ge", 0.1264, 0.6236, 0.1315], ["Ge", 0.3736, 0.8764, 0.1315], ["Ge", 0.6264, 0.1236, 0.1315], ["Ge", 0.8736, 0.3764, 0.1315], ["Ge", 0.6264, 0.6236, 0.1315], ["Ge", 0.8736, 0.8764, 0.1315], ["Ge", 0.0005, 0.9991, 0.0838], ["Ge", 0.2502, 0.2512, 0.0866], ["Ge", 0.9972, 0.5014, 0.0899], ["Ge", 0.251, 0.7515, 0.0865], ["Ge", 0.5014, 0.0014, 0.087], ["Ge", 0.7494, 0.2514, 0.084], ["Ge", 0.501, 0.4967, 0.0841], ["Ge", 0.7481, 0.7568, 0.0864], ["Ge", 0.3792, 0.1293, 0.0421], ["Ge", 0.3761, 0.6293, 0.0406], ["Ge", 0.8633, 0.1158, 0.0366], ["Ge", 0.8762, 0.6241, 0.0452], ["Si", 0.1281, 0.3905, 0.0477], ["Si", 0.1331, 0.8764, 0.0407], ["Si", 0.6283, 0.3759, 0.0377], ["Si", 0.6368, 0.8943, 0.043], ["Si", 0.2814, 0.9812, 0.0022], ["Si", 0.229, 0.5202, 0.0026], ["Si", 0.733, 0.0126, 0.9864], ["Si", 0.734, 0.5313, 0.0017], ["Ge", 0.0096, 0.2564, 0.0078], ["Ge", 0.0254, 0.7229, 0.0016], ["Ge", 0.5199, 0.2292, 0.9923], ["Ge", 0.5208, 0.7575, 0.0024], ["O", 0.9783, 0.0897, 0.6487], ["Zr", 0.7583, 0.8484, 0.626], ["O", 0.7977, 0.1632, 0.7546], ["O", 0.0316, 0.5295, 0.8771], ["Zr", 0.1083, 0.5242, 0.8131], ["Zr", 0.5046, 0.9921, 0.5491], ["O", 0.3598, 0.8107, 0.6532], ["O", 0.0146, 0.0918, 0.7928], ["O", 0.2076, 0.9712, 0.626], ["Zr", 0.3939, 0.1547, 0.7379], ["O", 0.9505, 0.7291, 0.7386], ["O", 0.8739, 0.8787, 0.5736], ["O", 0.4657, 0.5099, 0.7424], ["O", 0.4711, 0.2764, 0.9428], ["O", 0.5237, 0.5386, 0.9214], ["O", 0.1788, 0.5605, 0.5552], ["Zr", 0.6705, 0.6301, 0.9207], ["Zr", 0.035, 0.4607, 0.5414], ["O", 0.2206, 0.13, 0.6964], ["O", 0.1093, 0.3869, 0.604], ["O", 0.1221, 0.8176, 0.5672], ["O", 0.3895, 0.9902, 0.7027], ["O", 0.3399, 0.3243, 0.7492], ["Zr", 0.1495, 0.1378, 0.9187], ["Zr", 0.5624, 0.6502, 0.7604], ["O", 0.7827, 0.7831, 0.4827], ["Nb", 0.901, 0.5401, 0.7468], ["O", 0.8222, 0.2606, 0.8245], ["O", 0.7325, 0.0162, 0.6502], ["O", 0.5289, 0.7749, 0.9449], ["O", 0.2899, 0.4352, 0.9694], ["O", 0.4583, 0.1964, 0.6764], ["O", 0.6173, 0.6235, 0.4571], ["Zr", 0.4197, 0.3151, 0.5199], ["Zr", 0.785, 0.9176, 0.5212], ["O", 0.737, 0.7944, 0.891], ["O", 0.0069, 0.8082, 0.8789], ["O", 0.5013, 0.5805, 0.8183], ["O", 0.0118, 0.1729, 0.7223], ["O", 0.186, 0.39, 0.6819], ["O", 0.4773, 0.0468, 0.6128], ["Zr", 0.9872, 0.1718, 0.5175], ["Zr", 0.4688, 0.6823, 0.6417], ["O", 0.9154, 0.5209, 0.5887], ["Zr", 0.4495, 0.394, 0.7967], ["O", 0.7436, 0.6163, 0.7479], ["O", 0.2336, 0.6717, 0.713], ["O", 0.6406, 0.6413, 0.9921], ["O", 0.8926, 0.3774, 0.7444], ["Nb", 0.395, 0.8629, 0.9191], ["O", 0.3028, 0.2309, 0.4864], ["O", 0.9508, 0.3312, 0.658], ["Nb", 0.6526, 0.1829, 0.7872], ["Zr", 0.0309, 0.9344, 0.8336], ["O", 0.9317, 0.9951, 0.4854], ["O", 0.2627, 0.0694, 0.7711], ["O", 0.4298, 0.3713, 0.8588], ["Zr", 0.1135, 0.2401, 0.6584], ["O", 0.5733, 0.1104, 0.7441], ["O", 0.4265, 0.0112, 0.8967], ["O", 0.6308, 0.7296, 0.6215], ["O", 0.873, 0.8674, 0.8015], ["Zr", 0.7317, 0.8841, 0.8366], ["O", 0.3681, 0.3842, 0.5724], ["O", 0.1196, 0.8951, 0.7823], ["O", 0.6104, 0.0979, 0.9851], ["O", 0.8726, 0.2973, 0.9014], ["O", 0.7452, 0.5391, 0.8733], ["Zr", 0.0655, 0.7236, 0.6866], ["Zr", 0.1188, 0.6772, 0.9028], ["O", 0.0926, 0.3107, 0.5171], ["O", 0.784, 0.5169, 0.9547], ["O", 0.369, 0.6408, 0.5898], ["O", 0.8702, 0.3168, 0.5419], ["Zr", 0.2613, 0.7353, 0.5472], ["O", 0.803, 0.8792, 0.9769], ["O", 0.1209, 0.601, 0.6417], ["Nb", 0.8605, 0.1106, 0.6906], ["O", 0.0574, 0.2498, 0.9573], ["O", 0.7443, 0.8028, 0.6901], ["O", 0.1253, 0.046, 0.8674], ["O", 0.6752, 0.2881, 0.4851], ["O", 0.6761, 0.0549, 0.8293], ["O", 0.4619, 0.1948, 0.808], ["O", 0.4613, 0.447, 0.4818], ["Zr", 0.7777, 0.1595, 0.8844], ["O", 0.2805, 0.2397, 0.8975], ["O", 0.7769, 0.0521, 0.9373], ["O", 0.6186, 0.2202, 0.8819], ["Zr", 0.2882, 0.4923, 0.7182], ["Zr", 0.3411, 0.8196, 0.7155], ["Nb", 0.8057, 0.8163, 0.7422], ["Zr", 0.3827, 0.4395, 0.9154], ["O", 0.1518, 0.8918, 0.7055], ["O", 0.8721, 0.9671, 0.7229], ["O", 0.2337, 0.7137, 0.4862], ["O", 0.0419, 0.3458, 0.8137], ["O", 0.2393, 0.8106, 0.9185], ["O", 0.0411, 0.0848, 0.5638], ["O", 0.3778, 0.8778, 0.547], ["O", 0.2414, 0.0501, 0.9607], ["O", 0.499, 0.7223, 0.7075], ["Zr", 0.4454, 0.1889, 0.875], ["O", 0.8689, 0.9918, 0.8691], ["O", 0.6223, 0.347, 0.7849], ["O", 0.9299, 0.574, 0.6849], ["O", 0.2604, 0.1974, 0.623], ["O", 0.5883, 0.9763, 0.4886], ["O", 0.9175, 0.5472, 0.806], ["Zr", 0.0423, 0.9368, 0.6014], ["O", 0.0971, 0.1294, 0.4587], ["O", 0.7405, 0.2215, 0.6806], ["O", 0.6611, 0.8124, 0.7809], ["O", 0.0108, 0.9986, 0.9414], ["Nb", 0.3289, 0.0618, 0.6466], ["Nb", 0.7202, 0.2466, 0.542], ["Zr", 0.8774, 0.4363, 0.8632], ["O", 0.6601, 0.2613, 0.5966], ["O", 0.3853, 0.8751, 0.4541], ["Nb", 0.8981, 0.8998, 0.9251], ["O", 0.5267, 0.1779, 0.5363], ["O", 0.2817, 0.5737, 0.8901], ["O", 0.1774, 0.6908, 0.8351], ["O", 0.9993, 0.5384, 0.4869], ["Nb", 0.353, 0.6682, 0.8299], ["O", 0.9625, 0.8235, 0.6465], ["O", 0.7923, 0.1036, 0.533], ["Nb", 0.9883, 0.4817, 0.6377], ["Zr", 0.2691, 0.4881, 0.6082], ["O", 0.2874, 0.5115, 0.7991], ["O", 0.8954, 0.3399, 0.4513], ["Nb", 0.9428, 0.2424, 0.7812], ["O", 0.1364, 0.6145, 0.9789], ["Nb", 0.1257, 0.0255, 0.7443], ["O", 0.0845, 0.5319, 0.7511], ["O", 0.3765, 0.527, 0.6614], ["O", 0.9811, 0.7459, 0.9488], ["Zr", 0.6073, 0.1593, 0.6457], ["O", 0.3805, 0.8862, 0.9845], ["O", 0.655, 0.9176, 0.5683], ["O", 0.3879, 0.7531, 0.7802], ["O", 0.4287, 0.7746, 0.8679]]}, "definitions": "The barrier for holes is the channel's valence edge less the insulator's, and that for electrons is the insulator's conduction edge less the channel's. By our own rule, the glass's valence edge passes over one filled level for every 20 anions, which in oxides usually puts it 0.2 to 0.7 eV under the highest, and with nitrogen can put it further. Its conduction edge passes over up to as many empty levels that are spread over fewer than ten atoms.", "run_times": ["r²SCAN and HSE06 on the channel's crystal in our DFT code (8 atoms): 227 s on 16 vCPUs (AMD EPYC).", "melt, quench and vibrations of the glass with PET-MAD, 6 runs (104 atoms): 1,535 to 2,185 s each on 4 vCPUs (AMD EPYC).", "r²SCAN relaxation of the glass in our DFT code, 6 runs (104 atoms): 171 to 678 s each on 16 vCPUs (AMD EPYC, Intel Xeon).", "levels of the glass in our DFT code, once with HSE06 and twice with dielectric-dependent PBE0, 6 runs (104 atoms): 225 to 460 s each on 16 vCPUs (AMD EPYC, Intel Xeon).", "melt and quench of the insulator on the channel with PET-MAD, 10 runs (230 atoms): 650 to 1,394 s each on 16 vCPUs (AMD EPYC, Intel Xeon).", "r²SCAN relaxation of the stack in our DFT code, 10 runs (230 atoms): 234 to 613 s each on 16 vCPUs (AMD EPYC, Intel Xeon)."]}